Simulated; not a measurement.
{"formula": "CaAgBi2", "space_group": "P4/mmm", "property": "orbital make-up of the electronic states", "method": {"name": "r²SCAN+rVV10, with Löwdin's projections of the states", "program": "our DFT code", "known_error": "In our tests on 61 crystals, our DFT code and VASP agreed within 0.05 eV on a centre and 1 point on a share nine times in ten, but another choice of orbitals often changes a share by 10 to 60% of itself, and typically moves a centre by 0.1 eV, or by 0.3 for an early metal's d and 0.7 for a metal's p."}, "notes": ["Our DFT code projects the states on free atoms' orbitals, made orthogonal by Löwdin's method, and our own script averages over energy, so counts and shares are approximate.", "A shell's centre is the mean energy of the middle 80% of its filled states, over all its element's atoms, and its marks are the means around their 10% and 90% points. Its count includes its share of the bonds, so a formally empty shell has one too.", "Energies are from the Fermi level, and states are counted down to −12 eV, or −17 for Bi 6s and Bi 6p. A shell may have gaps between its marks, so its centre is a mean and needn't be a level. Weight in a distant band can pull a mark far out, and the centre too.", "Densities of states are of both spins, and are converged to about 5%, except beside narrow peaks and in dips. Those at the Fermi level are averaged over about 0.1 eV, so beside a steep edge they take in its tail.", "The rest of the states lies in shells that aren't named, such as most elements' outer s, or in no orbital, as between the atoms. Most metals' empty p shells aren't projected on, so their neighbours' counts and shares take in part of that weight.", "The empty d shell of Ca is projected on for the shares, and not for the counts.", "The d shell of Ca is wide enough to take in part of the neighbours' states, so its weight at the Fermi level can be too high.", "These states are calculated without spin–orbit coupling, which would split Bi 6p."], "caution": "The crystal's structure or ground state is in some doubt; see the notes after the results.", "values": {"filled_shells": {"Ag 4d": {"electrons_per_atom": 9.9, "centre_eV": -4.71, "lower_mark_eV": -5.0, "upper_mark_eV": -3.9}, "Bi 6s": {"electrons_per_atom": 1.9, "centre_eV": -11.03, "lower_mark_eV": -12.2, "upper_mark_eV": -6.5}, "Bi 6p": {"electrons_per_atom": 3.8, "centre_eV": -2.68, "lower_mark_eV": -5.3, "upper_mark_eV": -0.6}}, "states_at_the_fermi_level_per_eV_per_atom": 0.39, "mean_states_per_eV_per_atom_in_ranges_from_the_fermi_level": {"−1.5 to 0 eV": 0.43, "−0.3 to 0 eV": 0.42, "0 to 0.3 eV": 0.4, "0 to 1.5 eV": 0.38}, "shares_at_the_fermi_level_percent": {"Bi 6p": 63, "Ca 3d": 18, "Bi 6s": 3, "Ag 4d": 3, "the rest": 13}, "states_at_the_fermi_level_per_eV_per_atom_of_its_element": {"Ca 3d": 0.28, "Ag 4d": 0.047, "Bi 6s": 0.026, "Bi 6p": 0.48}}, "structure": {"cell": {"a": 4.885, "c": 4.434}, "sites": [["Ca", "1a", 0, 0, 0], ["Ag", "1c", 0.5, 0.5, 0], ["Bi", "2e", 0, 0.5, 0.5]], "relaxed_in": "r²SCAN+rVV10", "starting_structure": "a calculated one from the Alexandria database"}, "ground_state": {"method": "r²SCAN+rVV10", "program": "our DFT code", "energy_above_hull_meV_per_atom": 106, "magnetic_order": "none"}, "notes_on_the_results": {"notes": ["Within 1.5 eV of the Fermi level the density of states, per eV and atom and averaged over about 0.1 eV, is highest (0.48) at the lower end of that range. Within 1.5 eV of the Fermi level it is lowest (0.34) at +0.45 eV.", "The remaining notes are on the crystal's structure and ground state.", "Another structure of this formula, one from Alexandria in space group P4/nmm, lies 62 meV per atom below the crystal."]}, "run_times": {"this_property": ["Our DFT code, r²SCAN+rVV10 single point with density of states, 2 runs (4 atoms, 392 k-points, 2,940-point k-mesh for the density of states): 29 s each on 4 vCPUs (Intel Xeon).", "Of these, the runs added for the analysis of the shells (methods run: r²SCAN+rVV10) used 1.9 vCPU-minutes.", "Of these, the runs added for the analysis of the Fermi level (methods run: r²SCAN+rVV10) used 1.9 vCPU-minutes.", "A calculation may also rest on runs that weren't added for it."]}}